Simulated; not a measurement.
{"formula": "Ti3TaRh", "space_group": "C2/m", "property": "optical response and colour of a metal", "method": {"name": "r²SCAN", "program": "dft", "known_error": "In our tests on 21 metals, its reflectance near 633 nm missed the measured one by 4 percentage points in the median, but by 19 to 28 in copper, TiN and AuAl₂, and in an earlier test by 38 in VN."}, "notes": ["The spectrum is that of independent particles, without local fields or spin–orbit coupling. The free electrons' damping isn't calculated, but taken as 0.1 eV. The transitions between bands are smeared by 0.1 eV, and their lifetimes, which would smooth peaks and dips, are left out.", "A reflectance is a flat surface's at normal incidence, and the colour is that of its mirror reflection in daylight. They and ε are means over polarisations. The film is free-standing and has that mean ε, and the sunlight is AM1.5G. The sphere is far smaller than the wavelength, and a value for a range is a mean over photon energy.", "The lowest plasmon is taken as the first energy at which ε₁ rises through zero with an ε₂ under 2, or under 5 if that zero is sharp. The strongest peak of energy loss can lie far higher. Over 8 eV ε₁ often grazes zero, so the plasmon can be many eV wide, and another zero could have counted. Its energy hasn't been tested against measurement."], "values": {"unscreened_plasma_energy_of_free_electrons_eV": 3.64, "least_unscreened_plasma_energy_over_polarisations_eV": 2.46, "polarisation_of_plasmon_and_onset": "in the direction in which the crystal conducts best", "lowest_plasmon_eV": 16.75, "interband_onset_eV": null, "reflectance_percent": {"450 nm": 52, "550 nm": 58, "633 nm": 61, "650 nm": 61}, "permittivity_at_633_nm": {"ε1": -4.7, "ε2": 25}, "interband_ε2": {"0.5 eV": 88, "0.75 eV": 54, "1 eV": 47, "1.25 eV": 41, "1.5 eV": 35, "2 eV": 24, "3 eV": 17, "5 eV": 10}, "plasmonic_quality_−ε1/ε2_at_633_nm": 0.19, "colour_CIELAB": {"L*": 81, "a*": 1, "b*": 5, "C*": 5}, "sunlight_absorbed_by_an_opaque_piece_percent": 38, "daylight_through_a_10_nm_film_percent": 20, "width_of_hyperbolic_range_eV": 0.0, "absorption_of_a_small_sphere_in_water_um2_per_um3": {"400 to 700 nm": 13, "700 to 1350 nm": 3.8}, "mean_interband_ε2_from_800_to_2500_nm": 49}, "structure": {"cell": {"a": 16.082, "b": 3.08, "c": 6.687, "beta": 102.41}, "sites": [["Ti", "4i", 0.001, 0, 0.2367], ["Ti", "4i", 0.1927, 0, 0.8695], ["Ti", "4i", 0.2008, 0, 0.3359], ["Ta", "4i", 0.3991, 0, 0.4499], ["Rh", "4i", 0.4013, 0, 0.947]], "relaxed_in": "r²SCAN", "starting_structure": "a calculated one from the Alexandria database"}, "ground_state": {"method": "r²SCAN", "program": "dft", "energy_above_hull_meV_per_atom": 51, "magnetic_order": "none"}, "notes_on_the_results": {"notes": ["The free electrons' plasma energy is 3.64 eV (5.1 along b, 2.8 at 39° from a and 2.5 at 26° from c). The plasmon is given for light polarised in the direction in which the crystal conducts best. With the transitions between bands, the lowest plasmon lies at 16.75 eV, where that polarisation's ε₁ rises through zero and ε₂, with the free electrons' part, is 1.1.", "For light polarised in the direction in which the crystal conducts best, the ε₂ of the transitions between bands is already over 1 at 0.3 eV, the lowest energy that is looked at, so no onset is given. A clear window, in which it stays under 1 just above the plasmon, is looked for only where the plasmon lies under 5 eV.", "At 633 nm, by axis, ε is −8.2 + 26i at 27° from a, −7.3 + 24i along b and 1.5 + 24i at 14° from c. Depending on the polarisation, the reflectance runs from 56 to 64%, a contrast of 8 points.", "The absorption of a small sphere of it in water has no strong, clear peak between 0.5 and 5 eV, but rises to 49 μm² per μm³ by 5 eV. The sphere's plasmon needs ε₁ near −3.5 and a small ε₂.", "From 1.80 eV to 3.51 eV, ε₁ is negative for one polarisation and positive for another, and that is the widest of several such stretches. But to count as hyperbolic it has to be larger in size than ε₂ in both, and no such range is 0.05 eV wide. Within that stretch it comes nearest at 2.80 eV, where ε is −2.3 + 17i along b and 2.7 + 20i along c."]}, "run_times": {"this_property": ["r²SCAN single point with independent-particle optics (10 atoms, 392 k-points, 196-point k-mesh for the optics, 168 bands, k·p interpolation between the k-points): 50 s on 16 vCPUs (AMD EPYC)."]}}